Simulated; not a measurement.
{"material": "amorphous In₄₆Zn₃₅Sn₁₉ oxide", "nominal_atomic_percent": {"In": 19.01, "O": 58.68, "Sn": 7.85, "Zn": 14.46}, "how_its_cells_were_made": "The learned potential PET-MAD-S 1.6 cooled 6 melts of about 102 atoms (starting temperature 3100 to 3900 K) at 68 to 85 K/ps, with its pressure corrected to DFT's, to 45% of their starting temperature, and then to 300 K in a few ps. VASP, in r²SCAN+rVV10 without spin, then relaxed each glass's atoms and volume at 0 K. Springs kept the hot anions from pairing. So fast a quench leaves more disorder than a real glass has, and the composition may really crystallise or unmix.", "cell": "Number 5 of 6. One cell's values scatter about the glass's.", "atoms_in_the_cell": {"In": 18, "O": 57, "Sn": 8, "Zn": 14}, "structure": {"method": "A learned potential's quench, last relaxed in r²SCAN+rVV10 by our DFT code.", "cubic_cell_side_angstrom": 10.798, "positions_angstrom": {"In": [[9.28, 4.44, 7.18], [5.75, 9.8, 0.8], [2.45, 3.77, 10.0], [9.93, 2.23, 4.09], [7.83, 4.98, 1.31], [6.3, 6.09, 6.89], [9.61, 10.76, 7.0], [8.41, 10.23, 3.31], [3.48, 9.88, 2.87], [5.02, 8.7, 8.67], [3.64, 0.78, 9.36], [0.41, 5.59, 4.54], [7.7, 4.65, 4.31], [6.94, 2.15, 6.27], [1.01, 0.82, 1.09], [2.98, 6.25, 2.25], [9.67, 2.89, 9.97], [4.85, 3.28, 1.19]], "O": [[5.72, 1.88, 7.89], [2.78, 9.64, 8.77], [3.92, 2.46, 2.94], [1.18, 2.31, 5.2], [7.62, 0.22, 6.8], [9.74, 5.96, 1.33], [2.0, 1.73, 10.31], [2.83, 7.9, 3.63], [6.07, 3.51, 4.95], [3.51, 9.81, 0.74], [9.84, 1.01, 0.35], [2.98, 10.18, 4.98], [1.06, 7.13, 9.18], [2.05, 4.03, 8.0], [7.19, 4.18, 7.47], [7.75, 10.31, 1.12], [6.32, 4.71, 10.76], [9.97, 0.17, 4.71], [5.66, 0.78, 4.99], [5.17, 6.95, 5.21], [3.66, 7.35, 9.68], [5.46, 10.55, 9.6], [7.97, 1.49, 3.28], [9.26, 7.85, 10.19], [0.68, 9.81, 10.71], [4.78, 9.42, 6.68], [9.75, 4.36, 3.62], [2.21, 7.54, 6.66], [0.22, 5.32, 6.51], [1.47, 10.44, 2.8], [0.66, 2.37, 2.52], [0.85, 0.17, 6.96], [1.9, 4.89, 3.34], [3.55, 4.92, 0.58], [5.15, 5.42, 8.6], [8.71, 10.26, 9.05], [7.73, 8.76, 4.58], [0.61, 4.37, 10.76], [5.5, 9.39, 2.88], [8.77, 3.01, 5.66], [6.17, 8.0, 10.41], [4.94, 6.72, 1.83], [9.3, 5.01, 9.22], [6.49, 3.79, 2.48], [8.23, 6.01, 5.87], [9.77, 9.1, 2.08], [10.53, 7.47, 4.07], [1.54, 7.4, 1.19], [7.57, 2.32, 9.8], [6.83, 8.01, 7.59], [7.55, 6.34, 2.95], [5.82, 1.34, 1.51], [8.97, 3.31, 1.11], [4.42, 2.77, 10.0], [3.16, 1.51, 7.44], [9.98, 8.64, 7.09], [10.29, 2.46, 7.99]], "Sn": [[3.61, 8.21, 5.48], [9.45, 9.78, 0.09], [2.21, 8.55, 10.42], [6.07, 3.54, 9.0], [5.07, 6.31, 10.62], [10.48, 6.23, 10.3], [1.35, 2.25, 7.21], [5.9, 2.04, 3.47]], "Zn": [[1.22, 9.02, 7.55], [7.09, 0.61, 8.85], [9.17, 7.75, 5.55], [4.14, 0.52, 6.15], [7.83, 1.63, 1.09], [0.8, 8.55, 2.71], [10.71, 4.09, 1.82], [9.17, 7.32, 2.62], [6.65, 9.49, 6.02], [8.51, 8.3, 8.48], [2.23, 2.95, 3.63], [1.66, 5.95, 7.66], [6.02, 7.52, 3.37], [1.15, 0.1, 4.82]]}}, "density": {"method": "The volume that VASP's r²SCAN+rVV10 gave after the learned potential's quench.", "known_error": "It was 4% from the measured density (root mean square) in 45 oxide glasses and dense films.", "g_per_cm3": 6.39}, "thermal_conductivity": {"method": "Calculated by the harmonic theory of Allen and Feldman, in r²SCAN+rVV10 without spin, by our plane-wave PAW DFT code. That relaxed the cell's atoms again at its volume, to 0.003 eV/Å, and found its force constants by perturbation theory, at 500 eV and Γ. They were interpolated to 4×4×4 wavevectors, with the long-ranged forces of the Born charges. A mode's diffusivity sums its couplings to the others by the heat flux, and we gave that sum's delta function a Gaussian's standard deviation of 1 meV, which is four spacings of the lower half of the modes. The modes have Bose–Einstein statistics, and the structure is frozen at every temperature. Anharmonicity, the long free paths of sound waves, any electrons' heat and a film's interfaces are left out.", "known_error": "It usually reads low, and it failed its check on films. For about 55 bulk oxide glasses at room temperature, it gave a median 0.8 of the measured value, and 0.65 to 1.1 for eight in ten. About a quarter of those were measured as diffusivities, which we multiplied by our own heat capacities. For 19 oxide and nitride films the median was 0.8 too, but that range was 0.5 to 1.6, and it predicted the changes between one laboratory's films no better than assuming none. In–Zn and In–Ga–Zn oxides read 0.45 to 0.75, and no oxide of Hf or Zr could be checked. Other temperatures are nearly unchecked, and the cold values can be much lower still, as Si₃N₄'s was at 100 K.", "at_300_k_w_per_m_k": 0.798, "along_x_y_and_z_at_300_k_w_per_m_k": [0.804, 0.748, 0.843], "by_temperature_w_per_m_k": {"100 K": 0.438, "150 K": 0.582, "200 K": 0.682, "250 K": 0.751, "300 K": 0.798, "400 K": 0.855, "500 K": 0.886, "600 K": 0.904}}, "dielectric_response": {"method": "Perturbation theory in r²SCAN+rVV10 by our DFT code, on a shifted 2×2×2 mesh, with the ions' part from the harmonic modes at Γ. One soft mode can dominate that part in a cell.", "known_error": "These weren't themselves checked against measurements. In 356 oxide cells both constants were a median 2% above those of a method in VASP, whose static constant erred by about 25% against measured oxides. That one was 1.6 to 1.8 times too high for five of nine films with much La or Zr, and only 0.4 to 0.6 of the four highest measured constants, those of Nb₂O₅, SrTa₂O₆, LaLuO₃ and a bismuth borate.", "electronic_dielectric_constant": 4.36, "static_dielectric_constant": 13.3, "mean_born_charges_e": {"In": 3.18, "O": -2.1, "Sn": 3.92, "Zn": 2.21}}, "run_times": ["r²SCAN+rVV10 relaxation, perturbation theory with a field and Allen–Feldman sums in our DFT code (97 atoms): 724 s on 16 vCPUs (AMD EPYC)."]}